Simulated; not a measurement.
{"formula": "Cs2NaNiBr6", "space_group": "P-3m1", "property": "relaxed structure and formation energy", "method": {"name": "r²SCAN+U+rVV10 (U = 2.4 eV on Ni)", "program": "dft", "known_error": "On oxides and halides with a U in our tests, it missed measured formation enthalpies by 0.03 eV per atom and volumes by 2% on average. Its competing phases and elements may have used any of our builds. Put on one zero, their energies agreed within 0.13 meV per atom in nine of ten, but about one magnetic run in fifty ended in another state."}, "notes": ["A learned potential took the relaxation's first steps, and DFT finished it. No distortion of lower symmetry was looked for, except any that an order of spins or orbitals brings, so the crystal may be unstable against one.", "The hull is built from a list of measured and predicted phases of these elements, in the same method. Most of those were relaxed by a learned potential and then loosely by DFT, which in a few left the potential's cell as it was.", "The energies of the metals with a U, and of O₂, F₂ and Cl₂, each have a shift that is fitted to measured formation enthalpies.", "The states at the Fermi level are averaged over about 0.1 eV.", "The formation energy is relative to bcc Cs, bcc Na, Ni's fitted energy and solid Br₂.", "Our list of phases has no other structure of this formula, so none was compared.", "r²SCAN+U+rVV10 can choose the wrong magnetic order, or give one to a crystal that really has none."], "caution": "Some of these results are doubtful; see the notes after them.", "structure": {"cell": {"a": 7.36, "c": 6.681}, "sites": [["Cs", "2d", "1/3", "2/3", 0.2505], ["Na", "1a", 0, 0, 0], ["Ni", "1b", 0, 0, 0.5], ["Br", "6i", 0.1641, 0.8359, 0.715]], "relaxed_in": "r²SCAN+U+rVV10 (U = 2.4 eV on Ni)", "before_relaxation": {"source": "a calculated one from the Alexandria database", "space_group": "P-3m1", "cell": {"a": 7.651, "c": 7.063}, "sites": [["Cs", "2d", "1/3", "2/3", 0.2921], ["Na", "1a", 0, 0, 0], ["Ni", "1b", 0, 0, 0.5], ["Br", "6i", 0.1548, 0.8452, 0.7047]]}}, "values": {"formation_energy_eV_per_atom": -1.348, "energy_above_hull_meV_per_atom": 73, "band_gap_eV": 0.0, "states_at_fermi_level_per_eV_per_atom": 0.24, "unenhanced_sommerfeld_coefficient_mJ_per_K2_per_mol_of_atoms": 0.56, "density_g_per_cm3": 4.38, "volume_Å3_per_atom": 31.35, "magnetic_order": "ferromagnetic", "kind_of_order_is_decided_in_this_method": false, "net_moment_μB_per_formula_unit": 1.0, "dimensions_of_bonding": 3, "is_polar": false, "nearest_neighbours_Å": {"Ni–Br": 2.54, "Na–Br": 2.83, "Cs–Br": 3.69}, "neighbours": {"Cs": "12 Br (6 at 3.69, 3 at 3.78 and 3 at 4.18 Å) [CsBr₁₂ anticuboctahedron]", "Na": "6 Br at 2.83 Å [NaBr₆ octahedron, angles 80 to 100°]", "Ni": "6 Br at 2.54 Å [NiBr₆ octahedron]", "Br": "1 Ni at 2.54 Å, 1 Na at 2.83 Å and 4 Cs (2 at 3.69, 1 at 3.78 and 1 at 4.18 Å)"}, "shortest_distances_of_other_pairs_Å": {"Na–Ni": 3.34}, "lowest_mixture_of_other_formulas": [{"formula": "CsNiBr3", "space_group": "P6_3/mmc", "share_of_atoms": 0.5, "formation_energy_eV_per_atom": -1.27, "structure_is_from": "the Materials Project"}, {"formula": "CsBr3", "space_group": "Pnma", "share_of_atoms": 0.2, "formation_energy_eV_per_atom": -1.102, "structure_is_from": "the Materials Project"}, {"formula": "NaBr", "space_group": "Fm-3m", "share_of_atoms": 0.2, "formation_energy_eV_per_atom": -1.8, "structure_is_from": "the Materials Project"}, {"formula": "CsBr", "space_group": "Pm-3m", "share_of_atoms": 0.1, "formation_energy_eV_per_atom": -2.06, "structure_is_from": "the Materials Project"}], "energy_above_that_mixture_meV_per_atom": 73}, "notes_on_the_results": {"notes": ["Through its 6 Br, Na shares faces with 2 Ni. Through its 6 Br, Ni shares faces with 2 Na. That count leaves out Cs.", "The magnetic order is undecided, since the lowest states are too close to rank with confidence.", "Occupations of the d shells' natural orbitals, out of 1 for each spin, with U = 2.4 eV on Ni: Ni, majority 1.00 × 3, 0.96 × 2 and minority 1.00 × 3, 0.24 × 2.", "The electrons with a U may settle in several states, and this is the lowest that a search found in this cell.", "It has no gap, as the valence and conduction bands overlap, by at least 0.41 eV.", "The crystal comes out as a metal with its U, which suits insulators: a U favours moments, and an order of charges or orbitals that would open a gap can be missed."]}, "run_times": {"relaxation_and_ground_state": ["The learned potential PET-OMat, first guess at the structure, which DFT may not use (10 atoms): 7 s on 4 vCPUs (Intel Xeon).", "r²SCAN+U+rVV10 single point, 11 runs (10 atoms): from 8 s (18 k-points, spin-polarised, light settings) to 23 s (48 k-points, spin-polarised, light settings) on 4 vCPUs (Intel Xeon), summing to 3.1 min.", "r²SCAN+U+rVV10 single point, 6 runs (spin-polarised): from 11 s (20 atoms, 36 k-points, light settings) to 52 s (10 atoms, 384 k-points) on 16 vCPUs (Intel Xeon), summing to 2.4 min.", "r²SCAN+U+rVV10 search for the lowest filling of the orbitals, 2 runs (10 atoms, 9 k-points, spin-polarised, light settings): 16 to 19 s each on 4 vCPUs (Intel Xeon).", "r²SCAN+U+rVV10 relaxation (10 atoms, 150 k-points, spin-polarised, 6 steps): 18 s on 16 vCPUs (Intel Xeon).", "r²SCAN+U+rVV10 single point with band energies, 4 runs (10 atoms, 384 k-points, spin-polarised): from 18 s (bands at 8 k-points) to 45 s (bands at 116 k-points) on 16 vCPUs (Intel Xeon), summing to 2.1 min.", "Together these used 92 vCPU-minutes."]}}